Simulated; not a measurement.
{"formula": "Rb3La2NpS6", "space_group": "C2/m", "property": "band gap", "method": {"name": "HSE06, without phonons or spin–orbit coupling", "program": "dft", "known_error": "We have no test on such magnets, and in our tests on four magnetic dioxides of actinides HSE06 missed the measured gap by 0.3 eV on average."}, "notes": ["Whether the gap is direct is judged in the zone of the magnetic cell, which is twice as large as the crystal's primitive cell and folds its bands.", "Spin–orbit coupling, which is left out, splits a partly filled f shell, and may change this gap markedly.", "The remaining notes are on the crystal's structure and ground state.", "A partly filled 5f shell has several states in r²SCAN, and a calculation can end in one that is up to 0.1 eV per atom above the lowest, with another gap and another ranking of the magnetic orders.", "The ground state's moments on neptunium are the spins alone, without the orbital moments that spin–orbit coupling brings. The real moments on neptunium, and their order, may be quite different, or they may vanish.", "r²SCAN puts the filled 5f levels of neptunium too high and the empty ones too low, so the real gap may be much wider than r²SCAN's.", "r²SCAN+rVV10 can choose the wrong magnetic order, or give one to a crystal that really has none."], "caution": "The crystal's structure or ground state is in some doubt; see the notes after the results.", "structure": {"cell": {"a": 7.369, "b": 12.766, "c": 7.992, "beta": 107.87}, "sites": [["Rb", "2a", 0, 0, 0], ["Rb", "4g", 0, 0.3322, 0], ["La", "4h", 0, 0.1661, 0.5], ["Np", "2d", 0, 0.5, 0.5], ["S", "4i", 0.2396, 0, 0.7004], ["S", "8j", 0.2305, 0.3365, 0.6997]], "relaxed_in": "r²SCAN+rVV10", "starting_structure": "a calculated one from the Alexandria database"}, "values": {"band_gap_eV": 2.12, "gap_type": "indirect", "least_direct_gap_eV": 2.15, "band_gap_with_spin_orbit_eV": null}, "ground_state": {"method": "r²SCAN+rVV10", "program": "dft", "energy_above_hull_meV_per_atom": 0, "band_gap_eV": 1.28, "band_gap_with_spin_orbit_eV": 1.05, "magnetic_order": "antiferromagnetic", "kind_of_order_is_decided_in_this_method": false}, "notes_on_the_results": {"notes": ["HSE06 with spin–orbit coupling isn't set up here for magnets. The change that the coupling makes in r²SCAN+rVV10 would leave a gap of 1.88 eV, but what it does to this partly filled shell there needn't hold in HSE06.", "The remaining notes are on the crystal's structure and ground state.", "The magnetic order is undecided, since the orders that were compared may have ended in different structures or states."]}, "run_times": {"this_property": ["HSE06 single point with band energies, 2 runs (24 atoms, 12 k-points, bands at 6 k-points, spin-polarised): 27 min each on 32 vCPUs.", "PBEsol+U single point, with its SCF unconverged (24 atoms, 4 k-points, spin-polarised): 73 s on 4 vCPUs (Intel Xeon).", "PBEsol+U single point, 2 runs (24 atoms, 4 k-points, spin-polarised): 24 to 54 s each on 4 vCPUs (Intel Xeon).", "PBEsol+U search for the lowest filling of the orbitals (24 atoms, 4 k-points, spin-polarised, light settings): 3.1 min on 4 vCPUs (Intel Xeon).", "Together these used 29 vCPU-hours."]}}